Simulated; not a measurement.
{"formula": "BaLaPd2Sb2", "space_group": "P-3m1", "property": "orbital make-up of the electronic states", "method": {"name": "r²SCAN+rVV10, with Löwdin's projections of the states", "program": "our DFT code", "known_error": "In our tests on 61 crystals, our DFT code and VASP agreed within 0.05 eV on a centre and 1 point on a share nine times in ten, but another choice of orbitals often changes a share by 10 to 60% of itself, and typically moves a centre by 0.1 eV, or by 0.3 for an early metal's d and 0.7 for a metal's p."}, "notes": ["Our DFT code projects the states on free atoms' orbitals, made orthogonal by Löwdin's method, and our own script averages over energy, so counts and shares are approximate.", "A shell's centre is the mean energy of the middle 80% of its filled states, over all its element's atoms, and its marks are the means around their 10% and 90% points. Its count includes its share of the bonds, so a formally empty shell has one too.", "Energies are from the Fermi level, and states are counted down to −12 eV, or −17 for Ba 5p, La 5d, Sb 5s and Sb 5p. A shell may have gaps between its marks, so its centre is a mean and needn't be a level. Weight in a distant band can pull a mark far out, and the centre too.", "Densities of states are of both spins, and are converged to about 5%, except beside narrow peaks and in dips. Those at the Fermi level are averaged over about 0.1 eV, so beside a steep edge they take in its tail.", "The rest of the states lies in shells that aren't named, such as most elements' outer s, or in no orbital, as between the atoms. Most metals' empty p shells aren't projected on, so their neighbours' counts and shares take in part of that weight.", "The empty d shell of Ba is projected on for the shares, and not for the counts.", "The d shells of Ba and La are wide enough to take in part of the neighbours' states, so their weight in the filled states and at the Fermi level can be too high.", "The f shell of La is empty in the free atom, so its count is mixed in from other states, and its weight in the filled states and at the Fermi level depends much on the projection.", "These states are calculated without spin–orbit coupling, which would split Ba 5p and Sb 5p."], "values": {"filled_shells": {"Ba 5p": {"electrons_per_atom": 6.0, "centre_eV": -13.37, "lower_mark_eV": -13.5, "upper_mark_eV": -12.9}, "La 5d": {"electrons_per_atom": 1.9, "centre_eV": -2.28, "lower_mark_eV": null, "upper_mark_eV": -0.4}, "La 4f": {"electrons_per_atom": 0.2, "centre_eV": -1.47, "lower_mark_eV": -4.1, "upper_mark_eV": -0.3}, "Pd 4d": {"electrons_per_atom": 9.4, "centre_eV": -2.69, "lower_mark_eV": -3.9, "upper_mark_eV": -1.3}, "Sb 5s": {"electrons_per_atom": 1.6, "centre_eV": -9.2, "lower_mark_eV": -9.5, "upper_mark_eV": -5.9}, "Sb 5p": {"electrons_per_atom": 4.0, "centre_eV": -2.24, "lower_mark_eV": -4.2, "upper_mark_eV": -0.4}}, "states_at_the_fermi_level_per_eV_per_atom": 0.27, "mean_states_per_eV_per_atom_in_ranges_from_the_fermi_level": {"−1.5 to 0 eV": 0.78, "−0.3 to 0 eV": 0.38, "0 to 0.3 eV": 0.26, "0 to 1.5 eV": 0.37}, "shares_at_the_fermi_level_percent": {"Sb 5p": 41, "Pd 4d": 24, "La 5d": 16, "Ba 5d": 8, "La 4f": 3, "Sb 5s": 1, "the rest": 6}, "states_at_the_fermi_level_per_eV_per_atom_of_its_element": {"Ba 5d": 0.13, "La 5d": 0.27, "La 4f": 0.045, "Pd 4d": 0.2, "Sb 5s": 0.01, "Sb 5p": 0.33}}, "structure": {"cell": {"a": 4.591, "c": 9.035}, "sites": [["Ba", "1a", 0, 0, 0], ["La", "1b", 0, 0, 0.5], ["Pd", "2d", "1/3", "2/3", 0.2753], ["Sb", "2d", "1/3", "2/3", 0.733]], "relaxed_in": "r²SCAN+rVV10", "starting_structure": "a calculated one from the Open Quantum Materials Database"}, "ground_state": {"method": "r²SCAN+rVV10", "program": "our DFT code", "energy_above_hull_meV_per_atom": 0, "magnetic_order": "none"}, "notes_on_the_results": {"notes": ["Part of La 5d lies far down, among the s bands, which pull its lower mark down to −7.0 eV, so that isn't given as a value.", "Within 1.5 eV of the Fermi level the density of states, per eV and atom and averaged over about 0.1 eV, is highest (1.43) at −0.50 eV. It stays above half of that from −0.83 to −0.28 eV. Within 1.5 eV of the Fermi level it is lowest (0.11) at +0.60 eV."]}, "run_times": {"this_property": ["Our DFT code, r²SCAN+rVV10 single point with density of states, 2 runs (6 atoms, 324 k-points, 2,312-point k-mesh for the density of states): 18 to 19 s each on 16 vCPUs (AMD EPYC).", "Of these, the runs added for the analysis of the shells (methods run: r²SCAN+rVV10) used 5.1 vCPU-minutes.", "Of these, the runs added for the analysis of the Fermi level (methods run: r²SCAN+rVV10) used 4.8 vCPU-minutes.", "A calculation may also rest on runs that weren't added for it."]}}